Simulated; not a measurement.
{"formula": "LaRhAu2", "space_group": "C2/c", "property": "optical response and colour of a metal", "method": {"name": "r²SCAN", "program": "dft", "known_error": "In our tests on 21 metals, its reflectance near 633 nm missed the measured one by 4 percentage points in the median, but by 19 to 28 in copper, TiN and AuAl₂, and in an earlier test by 38 in VN."}, "notes": ["The spectrum is that of independent particles, without local fields or spin–orbit coupling. The free electrons' damping isn't calculated, but taken as 0.1 eV. The transitions between bands are smeared by 0.1 eV, and their lifetimes, which would smooth peaks and dips, are left out.", "A reflectance is a flat surface's at normal incidence, and the colour is that of its mirror reflection in daylight. They and ε are means over polarisations. The film is free-standing and has that mean ε, and the sunlight is AM1.5G. The sphere is far smaller than the wavelength, and a value for a range is a mean over photon energy.", "r²SCAN puts the filled d bands of Au too high, so any transitions from them begin too low, in a true metal by some tenths of an eV. r²SCAN misplaces the f levels of La, so the transitions from or to them are unreliable.", "The lowest plasmon is taken as the first energy at which ε₁ rises through zero with an ε₂ under 2, or under 5 if that zero is sharp. The strongest peak of energy loss can lie far higher. Over 8 eV ε₁ often grazes zero, so the plasmon can be many eV wide, and another zero could have counted. Its energy hasn't been tested against measurement."], "values": {"unscreened_plasma_energy_of_free_electrons_eV": 3.14, "least_unscreened_plasma_energy_over_polarisations_eV": 2.73, "polarisation_of_plasmon_and_onset": "in the direction in which the crystal conducts best", "lowest_plasmon_eV": 11.43, "interband_onset_eV": null, "reflectance_percent": {"450 nm": 48, "550 nm": 50, "633 nm": 48, "650 nm": 48}, "permittivity_at_633_nm": {"ε1": 3.4, "ε2": 17}, "interband_ε2": {"0.5 eV": 44, "0.75 eV": 35, "1 eV": 28, "1.25 eV": 23, "1.5 eV": 21, "2 eV": 17, "3 eV": 14, "5 eV": 8.5}, "colour_CIELAB": {"L*": 75, "a*": -2, "b*": 1, "C*": 2}, "sunlight_absorbed_by_an_opaque_piece_percent": 47, "daylight_through_a_10_nm_film_percent": 26, "width_of_hyperbolic_range_eV": 0.0, "absorption_of_a_small_sphere_in_water_um2_per_um3": {"400 to 700 nm": 14, "700 to 1350 nm": 6.0}, "mean_interband_ε2_from_800_to_2500_nm": 29}, "structure": {"cell": {"a": 5.511, "b": 13.205, "c": 5.236, "beta": 117.39}, "sites": [["La", "4e", 0, 0.1426, 0.25], ["Rh", "4e", 0, 0.7573, 0.25], ["Au", "8f", 0.1588, 0.4171, 0.0823]], "relaxed_in": "r²SCAN", "starting_structure": "a calculated one from the Alexandria database"}, "ground_state": {"method": "r²SCAN", "program": "dft", "energy_above_hull_meV_per_atom": 24, "magnetic_order": "none"}, "notes_on_the_results": {"notes": ["The free electrons' plasma energy is 3.14 eV (3.4 along c, 3.2 along b and 2.7 perpendicular to the bc plane). The plasmon is given for light polarised in the direction in which the crystal conducts best. That polarisation's ε₁ first rises through zero at 1.15 eV, but with an ε₂ of 22 that is too damped to count as a plasmon. The lowest zero that is sharp, or has little loss, is the plasmon at 11.43 eV.", "For light polarised in the direction in which the crystal conducts best, the ε₂ of the transitions between bands is already over 1 at 0.3 eV, the lowest energy that is looked at, so no onset is given. A clear window, in which it stays under 1 just above the plasmon, is looked for only where the plasmon lies under 5 eV.", "At 633 nm, by axis, ε is −0.76 + 20i along b, 3.2 + 19i at 42° from a and 7.7 + 12i at 14° from c. Depending on the polarisation, the reflectance runs from 40 to 54%, a contrast of 15 points by the unrounded values.", "The absorption of a small sphere of it in water has no strong, clear peak between 0.5 and 5 eV, but rises to 61 μm² per μm³ by 5 eV. The sphere's plasmon needs ε₁ near −3.5 and a small ε₂.", "From 2.17 eV to 3.87 eV, ε₁ is negative for one polarisation and positive for another, and that is the widest of several such stretches. But to count as hyperbolic it has to be larger in size than ε₂ in both, and no such range is 0.05 eV wide. Within that stretch it comes nearest at 3.04 eV, where ε is −4.2 + 10i along b and 9.4 + 18i at 20° from c."]}, "run_times": {"this_property": ["r²SCAN single point with independent-particle optics (8 atoms, 384 k-points, 150 bands, k·p interpolation between the k-points): 4.0 min on 4 vCPUs (AMD EPYC)."]}}